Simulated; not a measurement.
{"material": "amorphous Hf₅₂Sc₄₈ oxynitride with 50% N", "nominal_atomic_percent": {"Hf": 21.59, "N": 29.24, "O": 29.24, "Sc": 19.93}, "how_its_cells_were_made": "The learned potential PET-MAD-S 1.6 cooled 6 melts of about 100 atoms (starting temperature 4300 to 4500 K) at 96 to 290 K/ps, with its pressure corrected to DFT's, to 45% of their starting temperature, and then to 300 K in a few ps. VASP, in r²SCAN+rVV10 without spin, then relaxed each glass's atoms and volume at 0 K. Springs kept the hot anions from pairing. So fast a quench leaves more disorder than a real glass has, and the composition may really crystallise or unmix.", "cell": "Number 2 of 6. One cell's values scatter about the glass's.", "atoms_in_the_cell": {"Hf": 21, "N": 28, "O": 30, "Sc": 20}, "structure": {"method": "A learned potential's quench, last relaxed in r²SCAN+rVV10 by our DFT code.", "cubic_cell_side_angstrom": 10.856, "positions_angstrom": {"Hf": [[8.02, 7.82, 4.92], [2.33, 10.34, 5.7], [8.57, 7.81, 7.88], [7.29, 7.01, 0.01], [4.53, 0.98, 9.27], [1.13, 9.18, 3.05], [2.29, 6.28, 1.59], [9.84, 4.36, 4.28], [4.17, 9.07, 0.58], [1.55, 3.43, 10.68], [7.44, 9.67, 2.0], [1.72, 2.43, 3.16], [9.82, 2.25, 9.05], [9.54, 6.87, 2.37], [5.11, 4.48, 10.28], [0.79, 7.18, 6.18], [4.15, 2.34, 5.88], [4.08, 7.8, 4.93], [10.07, 10.29, 6.82], [7.43, 4.76, 8.27], [3.24, 5.18, 7.84]], "N": [[0.37, 3.71, 9.07], [2.72, 3.67, 6.55], [8.58, 0.39, 5.83], [8.57, 3.16, 7.81], [1.69, 6.55, 7.98], [0.59, 5.31, 5.42], [6.08, 7.1, 4.44], [6.04, 8.26, 1.28], [0.84, 2.08, 1.34], [5.23, 5.5, 8.51], [2.05, 8.33, 4.98], [0.15, 1.35, 7.37], [6.85, 8.07, 9.18], [3.17, 7.46, 0.05], [0.26, 2.76, 4.56], [9.81, 8.14, 6.27], [2.99, 1.34, 4.56], [2.44, 4.27, 2.73], [4.02, 6.11, 6.08], [9.14, 9.68, 8.58], [2.96, 9.84, 2.1], [8.68, 2.39, 0.03], [5.48, 2.5, 10.11], [8.26, 10.45, 0.35], [7.19, 5.01, 10.33], [0.57, 10.51, 4.65], [8.71, 8.62, 3.2], [0.71, 7.27, 2.45]], "O": [[6.16, 0.31, 2.47], [9.76, 4.68, 2.32], [0.16, 0.48, 10.05], [8.75, 0.96, 2.81], [1.4, 9.7, 7.47], [4.75, 5.16, 1.31], [8.95, 6.19, 4.31], [3.57, 0.84, 7.3], [9.16, 6.07, 8.71], [3.13, 4.38, 9.79], [6.01, 3.53, 6.76], [3.61, 6.75, 3.23], [7.04, 8.76, 6.57], [9.13, 7.6, 0.47], [8.23, 3.14, 4.72], [3.02, 10.12, 9.93], [0.26, 10.14, 1.44], [2.63, 1.74, 9.95], [6.23, 0.52, 8.0], [1.0, 5.33, 0.34], [4.35, 9.86, 4.81], [7.52, 6.0, 1.9], [4.73, 3.88, 4.37], [6.6, 2.97, 2.05], [7.3, 6.22, 6.81], [0.44, 8.0, 9.81], [5.51, 10.65, 10.55], [5.86, 1.24, 5.21], [3.55, 1.77, 1.93], [4.33, 8.81, 7.1]], "Sc": [[4.21, 0.28, 3.19], [7.25, 10.08, 9.37], [5.66, 6.63, 2.51], [8.12, 4.11, 1.14], [0.21, 5.96, 9.42], [0.71, 3.3, 6.63], [9.93, 1.06, 4.46], [2.23, 8.27, 9.11], [6.78, 1.49, 0.54], [7.13, 1.8, 3.66], [4.44, 3.53, 2.41], [5.7, 10.24, 6.37], [1.94, 0.42, 0.69], [1.58, 0.59, 8.55], [5.61, 7.38, 7.66], [2.66, 5.03, 4.7], [9.85, 1.07, 1.11], [5.84, 5.2, 5.54], [7.45, 2.0, 6.6], [10.1, 9.41, 10.51]]}}, "density": {"method": "The volume that VASP's r²SCAN+rVV10 gave after the learned potential's quench.", "known_error": "It was 4% from the measured density (root mean square) in 45 oxide glasses and dense films.", "g_per_cm3": 7.16}, "thermal_conductivity": {"method": "Calculated by the harmonic theory of Allen and Feldman, in r²SCAN+rVV10 without spin, by our plane-wave PAW DFT code. That relaxed the cell's atoms again at its volume, to 0.003 eV/Å, and found its force constants by perturbation theory, at 500 eV and Γ. They were interpolated to 4×4×4 wavevectors, with the long-ranged forces of the Born charges. A mode's diffusivity sums its couplings to the others by the heat flux, and we gave that sum's delta function a Gaussian's standard deviation of 1.2 meV, which is four spacings of the lower half of the modes. The modes have Bose–Einstein statistics, and the structure is frozen at every temperature. Anharmonicity, the long free paths of sound waves, any electrons' heat and a film's interfaces are left out.", "known_error": "It usually reads low, and it failed its check on films. For about 55 bulk oxide glasses at room temperature, it gave a median 0.8 of the measured value, and 0.65 to 1.1 for eight in ten. About a quarter of those were measured as diffusivities, which we multiplied by our own heat capacities. For 19 oxide and nitride films the median was 0.8 too, but that range was 0.5 to 1.6, and it predicted the changes between one laboratory's films no better than assuming none. In–Zn and In–Ga–Zn oxides read 0.45 to 0.75, and no oxide of Hf or Zr could be checked. Other temperatures are nearly unchecked, and the cold values can be much lower still, as Si₃N₄'s was at 100 K.", "at_300_k_w_per_m_k": 0.829, "along_x_y_and_z_at_300_k_w_per_m_k": [0.812, 0.847, 0.827], "by_temperature_w_per_m_k": {"100 K": 0.411, "150 K": 0.569, "200 K": 0.686, "250 K": 0.77, "300 K": 0.829, "400 K": 0.902, "500 K": 0.943, "600 K": 0.967}}, "dielectric_response": {"method": "Perturbation theory in r²SCAN+rVV10 by our DFT code, on a shifted 2×2×2 mesh, with the ions' part from the harmonic modes at Γ. One soft mode can dominate that part in a cell.", "known_error": "These weren't themselves checked against measurements. In 356 oxide cells both constants were a median 2% above those of a method in VASP, whose static constant erred by about 25% against measured oxides. That one was 1.6 to 1.8 times too high for five of nine films with much La or Zr, and only 0.4 to 0.6 of the four highest measured constants, those of Nb₂O₅, SrTa₂O₆, LaLuO₃ and a bismuth borate.", "electronic_dielectric_constant": 5.79, "static_dielectric_constant": 23.6, "mean_born_charges_e": {"Hf": 4.66, "N": -3.28, "O": -2.68, "Sc": 3.71}}, "notes_on_the_results": {"remarks": ["3 of the 6 melts showed Bragg peaks at first, and ended amorphous only when cooled again, faster."]}, "run_times": ["r²SCAN+rVV10 relaxation, perturbation theory with a field and Allen–Feldman sums in our DFT code (99 atoms): 745 s on 16 vCPUs (AMD EPYC)."]}